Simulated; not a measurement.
{"fragment": "CH3C(CH2)NH2", "formula": "C3H7N", "face": "θ-CuAl₂(001)", "about": "Part of a network of reactions for the thermal atomic layer deposition of CuAl2 on itself. The slab was cut from the crystal at rev-vdW-DF2's lattice (a = 6.044, c = 4.870 Å), and is 7.1 Å thick, with its lowest 55% of atoms held and Al outermost. In rev-vdW-DF2 it had the lowest surface energy of 29 endings of 9 low-index faces that aren't polar, each in its smallest cell, at chemical potentials midway between those of the film's equilibria with its two neighbouring solids. In rev-vdW-DF2's tests of this slab with Cl, CO and an adatom, a finer k-mesh than the energies' moved an energy of adsorption by up to 0.07 eV (5.8%), a wider cell (where the site was the same) by 0.02 eV (1.8%), and more held layers by 0.10 eV (8.0%), where the percentages are of those energies' mean size. The film is taken to be this form of the crystal, though it may grow in another, or be amorphous.", "method": "Plane-wave PAW DFT. rev-vdW-DF2 made the structures and vibrations, from starts that learned potentials proposed, and r²SCAN+rVV10, optB88-vdW and RPBE are single points on those structures. optB88-vdW is close kin to rev-vdW-DF2, so their agreement shows little, and RPBE has no dispersion, so it binds large fragments too weakly. A star marks what is adsorbed. Each fragment is alone in its cell on a clean face, where a film that grows is crowded and rough. Energies are electronic, with no zero-point energy unless they say so. The slab is Al64Cu24, with its lowest 48 atoms held, in a cell of 1.46 nm² by 25 Å, with a dipole correction. Its k-mesh is 3×3 for structures and 3×3 for energies, which are extrapolated from a Gaussian smearing of 0.2 eV. Each energy had a search for lower electronic states. rev-vdW-DF2's also tested for a magnet, and the other methods have spin only where it found one. Free molecules and solids were relaxed in rev-vdW-DF2 too, in cells and meshes of their own, and each method has one cutoff for them and the slab. Atoms count as bonded within 1.22 times the sum of their covalent radii plus 0.1 Å, and hollows of different stacking aren't told apart. Wavenumbers are with the slab held still, so by the reduced mass the stretch of a bond to one of its atoms is too low, by up to about half where that atom is much the lighter.", "search": "The learned potential PET-MAD relaxed 112 starts, which were made by docking it at random sites. It then tried 64 changes to the lowest. Another learned potential relaxed 144 more starts. DFT relaxed 2 of the proposed structures.", "known_errors": ["Against 9 binding energies of H, O and small molecules on Ru, Rh and Ir, derived from measurements, the mean absolute error was 0.33 eV (29% of the mean size) in rev-vdW-DF2, 0.49 (43%) in r²SCAN+rVV10, 0.33 (29%) in optB88-vdW and 0.29 (25%) in RPBE. In rev-vdW-DF2, all of them were too strong. RPBE's error is mostly that of NH₃ and two alkanes, which it binds too weakly or not at all. In rev-vdW-DF2, 7 differences between them of over 0.2 eV (0.61 on average) were 25% off, and 100% had the right sign. So rev-vdW-DF2 missed our pass mark (0.2 eV and 25%, with differences under 50% off and 85% right in sign). Trends between faces are barely tested. No measured case had a halogen, a precursor or a large ligand, or was on Mo or a compound.", "A random 75 early fragments were searched again, about three times as hard and from another seed. In rev-vdW-DF2 that found a state over 0.1 eV lower (3% of a mean formation energy) in 6 of them, by at most 0.8 eV. The larger ones among them had had about 50 to 65 starts on PET-MAD, where later ones have 112."], "adsorption_energy_eV": {"reaction": "CH3C(CH2)NH2(g) → CH3C(CH2)NH2*", "rev-vdW-DF2": -1.82, "r²SCAN+rVV10": -2.1, "optB88-vdW": -1.89, "RPBE": -0.92, "range": "1.18 eV, 70% of their mean size (0.28 eV without RPBE)", "signs": "agree"}, "formation_energy_eV": {"reaction": "3 CH4(g) + NH3(g) → CH3C(CH2)NH2* + 4 H2(g)", "rev-vdW-DF2": 1.42, "r²SCAN+rVV10": 1.55, "optB88-vdW": 1.33, "RPBE": 2.73, "range": "1.40 eV, 80% of their mean size (0.22 eV without RPBE)", "signs": "agree"}, "desorption": {"about": "Whole, by detailed balance with an ideal gas, assuming that every collision sticks with no barrier, on 15 sites a nm². It may react sooner. The adsorbate's atoms vibrate harmonically on a rigid slab, with imaginary modes and those under 50 cm⁻¹ raised to that, which understates the entropy of what is loosely bound.", "°C": [200, 300, 400], "rev-vdW-DF2_zero_point_change_on_adsorbing_eV": 0.04, "free_energy_of_adsorption_at_10_Pa_eV": {"rev-vdW-DF2": [-0.37, -0.08, 0.22], "r²SCAN+rVV10": [-0.65, -0.36, -0.06], "optB88-vdW": [-0.44, -0.15, 0.15], "RPBE": [0.52, 0.82, 1.12]}, "log10_rate_constant_per_s": {"rev-vdW-DF2": [0.0, 3.3, 5.6], "r²SCAN+rVV10": [-2.9, 0.9, 3.5], "optB88-vdW": [-0.7, 2.7, 5.1], "RPBE": [9.6, 11.2, 12.3], "range": [12.5, 10.3, 8.8], "range_without_RPBE": [2.9, 2.4, 2.1]}}, "in_rev-vdW-DF2": {"bonded": "C to 1 Al (×2); N to 1 Al", "bonds_to_the_slab_Å": {"C1–Al(s)": [2.01], "C4–Al(s)": [2.08], "N9–Al(s)": [2.04]}, "own_bonds_Å": {"C1–C4": 1.53, "C4–C5": 1.53, "C4–N9": 1.52}, "bader_charge_e": -1.48, "bader_charges_e": {"C1": -0.65, "C4": -0.29, "C5": 0.01, "N9": -1.19}, "work_function_eV": {"clean": 4.06, "with_it": 3.63}, "largest_move_of_a_slab_atom_Å": 0.57, "wavenumbers_cm-1": "136 140 157 207 269 312 315 424 504 570 604 659 785 908 979 1011 1034 1068 1124 1173 1228 1353 1373 1426 1434 1542 2824 2877 2924 2949 2992 3229 3328", "poses_and_their_eV_above_it_on_the_structures_mesh": [["C to 1 Al (×2); N to 1 Al", 0.0], ["C to 1 Al (×2); N to 1 Al", 0.17]], "structure_Å": "C1 0.00 0.00 1.95; H2 0.83 0.71 2.15; H3 -0.69 0.11 2.82; C4 0.56 -1.42 1.92; C5 1.45 -1.72 3.13; H6 1.81 -2.76 3.14; H7 2.34 -1.07 3.12; H8 0.90 -1.52 4.07; N9 -0.63 -2.36 1.95; H10 -1.27 -2.06 2.71; H11 -0.31 -3.30 2.21; Al(s) -0.84 0.63 0.24; Al(s) 1.54 -1.80 0.12; Al(s) -1.58 -2.67 0.18"}, "run_times": ["a search for a fragment's poses with the learned potential PET-MAD (99 atoms): 715 s on 16 vCPUs (Intel Xeon).", "relaxations with a learned potential, and not DFT (99 atoms): 24 s on one shared H100.", "rev-vdW-DF2 relaxation of a slab, 3 runs (88 to 99 atoms): 45 to 220 s each on 16 vCPUs (AMD EPYC, Intel Xeon).", "rev-vdW-DF2 single point on a slab, with a search for lower electronic states, 3 runs (88 to 99 atoms): 29 to 690 s each on 16 vCPUs (AMD EPYC, Intel Xeon).", "r²SCAN+rVV10 single point on a slab, with a search for lower electronic states, 2 runs (88 to 99 atoms): 112 to 233 s each on 16 vCPUs (AMD EPYC, Intel Xeon).", "optB88-vdW single point on a slab, with a search for lower electronic states, 2 runs (88 to 99 atoms): 32 to 47 s each on 16 vCPUs (AMD EPYC).", "RPBE single point on a slab, with a search for lower electronic states, 2 runs (88 to 99 atoms): 34 to 39 s each on 16 vCPUs (AMD EPYC).", "rev-vdW-DF2 force constants of an adsorbate by finite differences in the DFT code, 2 runs (99 atoms): 720 to 1,240 s each on 16 vCPUs (AMD EPYC)."]}